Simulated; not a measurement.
{"formula": "YBi15Ti12O48", "space_group": "P1", "property": "refractive index and optical absorption", "method": {"name": "r²SCAN with spin–orbit coupling, by independent particles, with the shift that would give HSE06's gap without the coupling, and without excitons, local fields or phonons", "program": "dft", "known_error": "In our tests it missed 15 measured gaps of compounds of Tl, Pb or Bi by 0.4 eV on average, mostly too low, and eight refractive indices were 4% too high."}, "notes": ["Each transition is smeared by 0.1 eV, which limits how well an onset is placed.", "The onsets share the error of HSE06's gap. In our tests on 25 oxides of early transition metals to which it gave 2 to 4 eV, HSE06 missed the measured gap, mostly an edge of absorption, by 0.4 eV on average, and was usually too wide."], "caution": "The crystal's structure or ground state is in some doubt; see the notes after the results.", "values": {"refractive_index_at_long_wavelengths": 2.4, "electronic_permittivity": 5.75, "refractive_index_at_589_nm": 2.49, "refractive_index_at_589_nm_by_polarisation": {"at 14° from a": 2.47, "at 23° from c": 2.48, "along b": 2.53}, "birefringence_at_long_wavelengths": 0.054, "birefringence_at_589_nm": 0.065, "abbe_number": 20, "onset_of_direct_absorption_at_1_per_μm_eV": 4.02, "onset_above_band_gap_eV": 0.39, "onset_of_direct_absorption_at_10_per_μm_eV": 4.33, "direct_absorption_at_589_nm_per_μm": 0, "efficiency_of_an_ideal_solar_cell_0.5_μm_thick_by_direct_absorption_percent": 0.1}, "structure": {"cell": {"a": 5.445, "b": 10.781, "c": 16.84, "alpha": 89.95, "beta": 80.67, "gamma": 89.8}, "sites": [["Y", "1a", 0.0012, -0.0064, -0.0075], ["Bi", "1a", 0.1114, 0.4925, 0.7331], ["Bi", "1a", 0.1144, 0.9955, 0.7334], ["Bi", "1a", 0.2552, 0.5075, 0.4385], ["Bi", "1a", 0.2554, 0.0065, 0.4382], ["Bi", "1a", 0.3197, 0.2587, 0.2848], ["Bi", "1a", 0.3225, 0.7596, 0.2838], ["Bi", "1a", 0.4934, 0.2493, 0.0003], ["Bi", "1a", 0.4933, 0.7513, 0.9985], ["Bi", "1a", 0.6131, 0.2521, 0.7324], ["Bi", "1a", 0.6162, 0.7514, 0.7327], ["Bi", "1a", 0.7532, 0.2376, 0.4389], ["Bi", "1a", 0.7553, 0.7384, 0.4383], ["Bi", "1a", 0.8217, 0.4856, 0.285], ["Bi", "1a", 0.8219, 0.9869, 0.2837], ["Bi", "1a", 0.9897, 0.4969, 0.0021], ["Ti", "1a", 0.0927, 0.7451, 0.872], ["Ti", "1a", 0.096, 0.2458, 0.872], ["Ti", "1a", 0.2255, 0.7469, 0.6086], ["Ti", "1a", 0.2243, 0.2459, 0.6083], ["Ti", "1a", 0.4726, 0.5008, 0.1222], ["Ti", "1a", 0.4832, 1.0006, 0.119], ["Ti", "1a", 0.5912, 0.5004, 0.8715], ["Ti", "1a", 0.5963, 1.0028, 0.8734], ["Ti", "1a", 0.7235, 0.5, 0.609], ["Ti", "1a", 0.7259, 0.9996, 0.6078], ["Ti", "1a", 0.9751, 0.2421, 0.1224], ["Ti", "1a", 0.9762, 0.7498, 0.1194], ["O", "1a", 0.0104, 0.389, 0.6244], ["O", "1a", 0.011, 0.8887, 0.6254], ["O", "1a", 0.0608, 0.1275, 0.3642], ["O", "1a", 0.06, 0.6277, 0.3638], ["O", "1a", 0.0605, 0.3773, 0.3649], ["O", "1a", 0.0615, 0.8775, 0.3635], ["O", "1a", 0.0845, 0.7103, 0.988], ["O", "1a", 0.0923, 0.2042, 0.9874], ["O", "1a", 0.1982, 0.7862, 0.7587], ["O", "1a", 0.1953, 0.277, 0.7554], ["O", "1a", 0.2346, 0.8938, 0.0806], ["O", "1a", 0.2339, 0.3905, 0.0889], ["O", "1a", 0.3007, 0.1507, 0.1174], ["O", "1a", 0.296, 0.6509, 0.1171], ["O", "1a", 0.2798, 0.7246, 0.505], ["O", "1a", 0.2809, 0.2238, 0.5046], ["O", "1a", 0.4229, 0.6482, 0.8572], ["O", "1a", 0.4335, 0.1474, 0.8556], ["O", "1a", 0.3236, 0.8983, 0.8997], ["O", "1a", 0.3347, 0.3903, 0.8888], ["O", "1a", 0.4356, 0.9641, 0.2242], ["O", "1a", 0.4332, 0.4687, 0.2273], ["O", "1a", 0.4545, 0.6172, 0.6463], ["O", "1a", 0.4582, 0.1165, 0.644], ["O", "1a", 0.5093, 0.3588, 0.6242], ["O", "1a", 0.512, 0.8577, 0.6249], ["O", "1a", 0.5594, 0.1181, 0.3643], ["O", "1a", 0.5606, 0.3689, 0.3648], ["O", "1a", 0.5609, 0.6183, 0.3643], ["O", "1a", 0.5611, 0.8686, 0.3633], ["O", "1a", 0.5904, 0.0411, 0.9883], ["O", "1a", 0.5855, 0.5324, 0.9872], ["O", "1a", 0.6951, 0.4669, 0.7557], ["O", "1a", 0.6983, 0.965, 0.7589], ["O", "1a", 0.7388, 0.86, 0.0838], ["O", "1a", 0.7379, 0.3578, 0.0887], ["O", "1a", 0.798, 0.0971, 0.1174], ["O", "1a", 0.7956, 0.6, 0.1159], ["O", "1a", 0.7798, 0.0209, 0.504], ["O", "1a", 0.7786, 0.5243, 0.5055], ["O", "1a", 0.9197, 0.6058, 0.8548], ["O", "1a", 0.9347, 0.0967, 0.8604], ["O", "1a", 0.8386, 0.3565, 0.8886], ["O", "1a", 0.8363, 0.8604, 0.897], ["O", "1a", 0.9352, 0.2765, 0.2279], ["O", "1a", 0.9364, 0.7833, 0.2246], ["O", "1a", 0.9568, 0.6307, 0.6457], ["O", "1a", 0.9555, 0.1299, 0.6437]], "relaxed_in": "r²SCAN", "starting_structure": "a guess, made by putting other elements into another crystal's structure, and relaxing or resizing it with learned potentials"}, "ground_state": {"method": "r²SCAN", "program": "dft", "energy_above_hull_meV_per_atom": 0, "magnetic_order": "none"}, "notes_on_the_results": {"notes": ["Every transition is moved up by 1.10 eV, which without the coupling would make the least direct gap 3.90 eV, as in HSE06. The coupling narrows r²SCAN's least direct gap by 0.13 eV, to 2.66 eV, which the shift makes 3.76 eV. It narrows r²SCAN's band gap by 0.11 eV, and the same change turns the 3.74 eV in HSE06 into 3.62 eV. The calculated cell is nearly 2 copies of a smaller one, whose bands it folds together, so the least direct gap here may be an indirect gap of that smaller cell.", "The polarisations' onsets lie close together: their spread, from where one reaches 1 per μm to where all do, is 0.06 eV.", "Up to 11 eV, the mean ε₂, smoothed by 0.1 eV, has peaks of 9.9 at 5.7 eV and 7.4 at 8.8 eV.", "Without the coupling, by the same functional and shift, absorption would reach 1 per μm at 4.17 eV, which is 0.43 eV above its band gap of 3.74 eV; the spread between polarisations would be 0.20 eV; the index at 589 nm would be 2.44; the Abbe number would be 22.9; a film's efficiency would be 0.0%.", "HSE06's own gap with the coupling is 3.34 eV, where this spectrum takes 3.62.", "The remaining notes are on the crystal's structure and ground state.", "The crystal's relaxation moved far from the starting structure.", "Without spin–orbit coupling, a wide gap in r²SCAN of an oxide of Bi is typically within about 10% of the measured edge of absorption."]}, "run_times": {"this_property": ["r²SCAN single point (76 atoms, 18 k-points): 70 s on 16 vCPUs (Intel Xeon).", "HSE06 single point with band energies (76 atoms, 6 k-points, bands at 7 k-points): 3.0 min on 32 vCPUs (Intel Xeon).", "r²SCAN+SOC single point with band energies (76 atoms, 18 k-points, with a search for the band edges over many further k-points): 6.0 min on 16 vCPUs (Intel Xeon).", "r²SCAN+SOC single point with independent-particle optics (76 atoms, 6 k-points, 48-point k-mesh for the optics, 1,226 bands): 29 min on 16 vCPUs (AMD EPYC).", "r²SCAN single point with independent-particle optics, 2 runs (76 atoms, 613 bands): 6.7 min (6 k-points, 48-point k-mesh for the optics) and 11 min (20 k-points, k·p interpolation between the k-points) on 16 vCPUs (Intel Xeon).", "Together these used 16 vCPU-hours."]}}